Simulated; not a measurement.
{"material": "amorphous As₅₀Sn₁₅Sb₅Te₃₀", "nominal_atomic_percent": {"As": 50.0, "Sb": 5.0, "Sn": 15.0, "Te": 30.0}, "how_its_cells_were_made": "A learned potential (a NEP) cooled 6 melts of about 100 atoms (starting temperature 1200 K) at 0.7 K/ps, under 0.3 GPa, and another, PET-MAD, annealed them. VASP, in r²SCAN+rVV10 without spin, then relaxed each glass's atoms and volume at 0 K. The melts were cooled under a load, which was chosen to bring six trial glasses near their measured densities. So fast a quench leaves more disorder than a real glass has, and the composition may really crystallise or unmix.", "cell": "Number 2 of 6. One cell's values scatter about the glass's.", "atoms_in_the_cell": {"As": 51, "Sb": 5, "Sn": 15, "Te": 31}, "structure": {"method": "A learned potential's quench, last relaxed in r²SCAN+rVV10 by our DFT code.", "cubic_cell_side_angstrom": 14.481, "positions_angstrom": {"As": [[2.54, 4.16, 2.96], [7.16, 1.11, 2.56], [13.5, 3.7, 7.43], [2.17, 13.09, 1.36], [14.22, 13.03, 1.98], [14.45, 4.35, 14.15], [8.75, 7.92, 11.36], [12.12, 11.68, 7.15], [8.74, 1.76, 4.37], [11.67, 9.35, 9.94], [4.25, 0.33, 12.16], [7.46, 13.17, 2.99], [10.91, 9.58, 7.58], [1.76, 4.34, 12.44], [8.51, 10.48, 0.11], [12.22, 4.82, 13.15], [1.89, 0.78, 12.77], [10.76, 5.01, 5.01], [6.3, 8.22, 4.93], [10.54, 10.22, 13.22], [12.27, 7.18, 12.46], [8.72, 6.9, 6.96], [4.26, 6.88, 11.1], [0.58, 6.5, 9.51], [5.48, 14.37, 14.22], [5.48, 1.33, 4.35], [11.23, 2.5, 10.34], [7.08, 11.47, 12.83], [1.58, 12.88, 13.42], [3.72, 9.05, 9.97], [0.75, 13.88, 6.37], [4.12, 13.81, 3.97], [8.93, 13.81, 4.96], [2.86, 5.8, 1.12], [10.87, 7.01, 10.39], [1.81, 6.71, 11.66], [12.72, 4.39, 10.77], [9.53, 10.26, 10.92], [7.76, 13.89, 13.18], [0.54, 6.54, 0.77], [14.09, 2.71, 5.21], [12.73, 1.66, 8.59], [4.92, 3.77, 3.68], [0.38, 3.11, 10.77], [1.19, 4.21, 8.7], [8.7, 8.61, 5.2], [3.84, 7.89, 2.04], [13.72, 12.38, 14.15], [8.41, 4.74, 5.75], [10.12, 7.79, 13.54], [13.87, 9.94, 14.0]], "Sb": [[13.98, 1.22, 1.39], [11.43, 5.73, 7.53], [2.34, 1.34, 0.92], [4.74, 12.3, 6.16], [1.64, 5.7, 4.94]], "Sn": [[0.36, 10.24, 7.92], [3.18, 10.59, 12.65], [7.42, 5.35, 9.85], [7.53, 6.22, 14.27], [11.5, 13.33, 12.78], [1.03, 14.43, 9.29], [10.75, 1.06, 6.82], [13.48, 9.86, 3.77], [8.02, 2.54, 0.12], [9.91, 7.02, 3.41], [6.19, 2.1, 7.31], [12.36, 3.62, 3.08], [6.02, 7.06, 7.65], [6.1, 2.43, 12.11], [5.21, 13.01, 10.17]], "Te": [[2.3, 7.84, 7.97], [11.39, 11.69, 4.63], [9.35, 4.75, 1.74], [2.4, 11.89, 9.41], [13.01, 0.25, 5.01], [5.03, 3.64, 9.81], [7.66, 0.26, 10.67], [0.37, 10.22, 11.49], [6.09, 6.62, 2.75], [13.11, 12.45, 10.45], [4.51, 4.32, 6.23], [5.49, 4.06, 0.2], [9.49, 12.57, 1.42], [5.02, 8.13, 13.27], [13.95, 6.41, 3.22], [12.81, 1.37, 13.3], [10.57, 13.26, 8.68], [1.37, 11.5, 5.41], [5.25, 11.75, 0.24], [8.86, 4.44, 12.19], [9.45, 3.61, 8.3], [10.75, 1.07, 2.84], [11.49, 8.68, 1.78], [5.73, 10.52, 3.91], [2.23, 0.98, 4.88], [2.86, 8.19, 4.47], [4.04, 0.26, 8.09], [12.88, 8.25, 6.35], [7.36, 13.07, 6.94], [5.96, 9.74, 8.83], [1.69, 9.85, 0.76]]}}, "density": {"method": "The volume that VASP's r²SCAN+rVV10 gave after the learned potential's quench.", "known_error": "It was about 4% under the measured density in 32 chalcogenide glasses and films.", "g_per_cm3": 5.56}, "thermal_conductivity": {"method": "Calculated by the harmonic theory of Allen and Feldman, in r²SCAN+rVV10 without spin, by our plane-wave PAW DFT code. That relaxed the cell's atoms again at its volume, to 0.003 eV/Å, and found its force constants by perturbation theory, at 300 eV and Γ. They were interpolated to 4×4×4 wavevectors, with the long-ranged forces of the Born charges. A mode's diffusivity sums its couplings to the others by the heat flux, and we gave that sum's delta function a Gaussian's standard deviation of 0.34 meV, which is four spacings of the lower half of the modes. The modes have Bose–Einstein statistics, and the structure is frozen at every temperature. Anharmonicity, the long free paths of sound waves, any electrons' heat and a film's interfaces are left out.", "known_error": "It usually reads low, and it failed its check on changes. For about 35 chalcogenide glasses and films at room temperature, it gave a median of about 0.75 of the measured value, and 0.6 to 1.15 for eight in ten. Most bulk selenides read about 0.7, as did Ge₂Sb₂Te₅, the best-measured film, while one laboratory's films and two Te-rich glasses mostly read high. It followed the changes among bulk Ge–Ga–Se glasses, but among like tellurides it did worse than assuming none. Other temperatures are unchecked, and many such glasses soften or crystallise below 600 K.", "at_300_k_w_per_m_k": 0.155, "along_x_y_and_z_at_300_k_w_per_m_k": [0.142, 0.165, 0.16], "by_temperature_w_per_m_k": {"100 K": 0.144, "150 K": 0.151, "200 K": 0.153, "250 K": 0.155, "300 K": 0.155, "400 K": 0.156, "500 K": 0.157, "600 K": 0.157}}, "dielectric_response": {"method": "Perturbation theory in r²SCAN+rVV10 by our DFT code, on one shifted k-point, with the ions' part from the harmonic modes at Γ. One soft mode can dominate that part in a cell.", "known_error": "These weren't checked against measurements, and defect levels in a quenched cell's gap can inflate them. In 99 chalcogenide cells the electronic constant was a median 6% above that of a method in VASP, and the static one 9%. In this cell, the program warned that the k-points may be too few for this response.", "electronic_dielectric_constant": 23.3, "static_dielectric_constant": 41.6, "mean_born_charges_e": {"As": -0.09, "Sb": 2.22, "Sn": 3.36, "Te": -1.83}}, "run_times": ["r²SCAN+rVV10 relaxation, perturbation theory with a field and Allen–Feldman sums in our DFT code (102 atoms): 1,136 s on 16 vCPUs (AMD EPYC)."]}